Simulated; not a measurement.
{"material": "Im-3m Nb(100) on P6₃/mcm Ti₅Si₃(10-10)", "family": "joints between two conductors", "design": {"substrate": "Ti5Si3", "film": "Nb", "fit": 1}, "method": "One abrupt interface between two stoichiometric slabs in vacuum, at 0 K, with the film strained to the substrate. Indices are on the axes of each space group's standard setting. Each crystal was relaxed beforehand in r²SCAN+rVV10 in VASP. The learned potential PET-MAD ranked its faces and endings, and with D3 chose the arrangement, and but for magnetic metals and some other magnets set the film's thinning and inner displacements and each slab's far face, which DFT holds as they are. r²SCAN+rVV10 in our DFT code (PAW, 480 eV, dipole correction) relaxed up to 6 Å on each side of the interface, and the same atoms of each slab alone, for up to three pairs of endings. The values are those of the pair with the highest work of separation less the cost of its two cuts, which is the potential's less what the bare slabs gain in DFT.", "check_against_measurements": {"summary": "The works were compared with published values for 30 pairs. The 6 pairs of solid elements, whose values rest on estimated surface energies, were 0.27 J/m² off (root mean square), but the 24 of a metal on a carbide, nitride or boride, mostly measured as liquid drops and then raised by 28% (the median by which the solid metals' calculated surface energies exceed their liquids' measured surface tensions), were 1.3 J/m² too high on average, and their differences hardly beat predicting none (1.15 against 1.26 J/m²). The work functions of 41 faces, nearly all of elements, were 0.31 eV off, and 0.11 eV too low on average. Works between other compounds, and the distance, are unchecked. About a fifth of the library was added after this comparison: most of its magnets, ordered alloys and semimetals, every crystal of over 24 atoms, and those with Pr, Nd or a noble gas.", "properties": {"work of separation": {"bar": "missed, with an error in a change of 1.18 J/m², against a bar of 0.45 and 1.44 for predicting no change", "least_change_taken_as_resolved": "1.45 J/m²"}, "contact potential": {"bar": "missed, with an error in a change of 0.41 eV, against a bar of 0.30 and 0.82 for predicting no change", "least_change_taken_as_resolved": "0.45 eV"}}}, "warnings": ["Nothing tests how far the two crystals would react in time, or whether this interface could be grown. Other faces, endings or oxygen contents can give very different values."], "substrate": {"formula": "Ti5Si3", "space_group": "P6_3/mcm", "lattice_lengths_A": [7.44, 7.44, 5.104], "face": "(10-10)", "cells_in_the_ending": 1, "outer_planes_before_relaxing": "Ti₂, Ti₂ at 0.5 Å, Si₂ at 0.9 Å, Si₂ at 2.3 Å", "on_the_relaxed_bare_face": "each element's outermost atom lies at a depth of 0.0 Å for Ti and 0.6 Å for Si", "bare_work_function_eV": 3.68}, "film": {"formula": "Nb", "space_group": "Im-3m", "lattice_lengths_A": [3.294, 3.294, 3.294], "face": "(100)", "cells_in_the_ending": 1, "outer_planes_before_relaxing": "Nb, Nb at 1.6 Å", "note": "The lattice lengths are the unstrained crystal's, and the bare levels the strained film's.", "bare_work_function_eV": 3.61}, "fit": "10 cells of Nb(100) on 3 of Ti₅Si₃(10-10), with [02-1] along [1-210], in 113.9 Å² and 166 atoms; the film is strained by +3.9% and +1.0% in the plane and −2.6% along its normal", "values": {"work_of_separation_J_per_m2": 4.1, "shortest_distance_across_A": 2.45, "contact_potential_eV": -0.08}, "standard_errors": {}, "definitions": {"work_of_separation_J_per_m2": "The energy to part the interface into two relaxed slabs, with the film still strained.", "shortest_distance_across_A": "The shortest distance between an atom of the substrate and one of the film.", "contact_potential_eV": "The film's work function less the substrate's, on the bare faces that join."}, "search": ["the learned potential PET-MAD, with D3's dispersion, relaxed 30 placings of 3 pairs of endings, and has a work of separation of 4.37 J/m² for this one", "Ti₅Si₃ ends, before relaxing and in one cell of its face, in Ti₂, Ti₂ at 0.5 Å, Si₂ at 0.9 Å, Si₂ at 2.3 Å"], "other_endings": ["in the same DFT with Ti₅Si₃ ending in Ti₂Si₂, Ti₂ at 1.6 Å, Ti₂ at 2.1 Å, Si₂ at 2.5 Å, which ranks 0.25 J/m² behind: contact potential −0.37 eV and work of separation 3.84 J/m², with a bare work function of 3.98 eV for Ti₅Si₃ and Nb–Si nearest across (its joined cell's furthest atom, of Nb, moved 0.94 Å)", "in the same DFT with Ti₅Si₃ ending in Si₂, Ti₂ at 0.4 Å, Ti₂ at 0.9 Å, Ti₂Si₂ at 2.5 Å, which ranks 0.38 J/m² behind: contact potential −1.03 eV and work of separation 3.68 J/m², with a bare work function of 4.64 eV for Ti₅Si₃ and Nb–Si nearest across (its joined cell's furthest atom, of Nb, moved 0.57 Å)"], "bonding": "shortest distance across 2.45 Å (Nb–Ti, the film's atom first); contacts within 1.17 times their covalent radii and 0.7 Å of both atoms' shortest: Nb–Ti 29.8 per nm² at 2.45–3.37 Å, Nb–Si 5.3 per nm² at 2.62–2.80 Å", "structure": {"cell_A": [[0.0, 7.44, 0.0], [-15.311, 0.0, 0.0], [0.0, 0.0, 35.84]], "symbols": "Ti Ti Si Si Ti Ti Ti Ti Si Si Si Si Ti Ti Ti Ti Ti Ti Si Si Ti Ti Ti Ti Si Si Si Si Ti Ti Ti Ti Ti Ti Si Si Ti Ti Ti Ti Si Si Si Si Ti Ti Ti Ti Ti Ti Si Si Ti Ti Ti Ti Si Si Si Si Ti Ti Ti Ti Ti Ti Si Si Ti Ti Ti Ti Si Si Si Si Ti Ti Ti Ti Ti Ti Si Si Ti Ti Ti Ti Si Si Si Si Ti Ti Ti Ti Nb Nb Nb Nb Nb Nb Nb Nb Nb Nb Nb Nb Nb Nb Nb Nb Nb Nb Nb Nb Nb Nb Nb Nb Nb Nb Nb Nb Nb Nb Nb Nb Nb Nb Nb Nb Nb Nb Nb Nb Nb Nb Nb Nb Nb Nb Nb Nb Nb Nb Nb Nb Nb Nb Nb Nb Nb Nb Nb Nb Nb Nb Nb Nb Nb Nb Nb Nb Nb Nb", "substrate_atoms": 96, "positions_from_the_learned_potential_A": [[-6.39, 1.92, 6.84], [-8.93, 5.53, 6.83], [-6.37, 4.53, 6.73], [-8.94, 2.92, 6.73], [-6.38, 6.5, 8.32], [-8.93, 0.94, 8.31], [-10.21, 3.72, 8.88], [-7.65, 3.72, 8.88], [-8.93, 5.99, 9.26], [-6.38, 1.45, 9.27], [-6.38, 5.18, 10.64], [-8.93, 2.25, 10.64], [-10.21, 0.0, 11.03], [-7.65, 0.0, 11.03], [-8.93, 4.65, 11.55], [-6.38, 2.79, 11.55], [-6.4, 5.58, 13.17], [-8.91, 1.89, 13.13], [-6.35, 0.81, 13.18], [-8.93, 6.66, 13.16], [-6.35, 2.84, 14.73], [-8.96, 4.73, 14.79], [-10.21, 0.07, 15.28], [-7.65, 0.03, 15.31], [-8.8, 2.33, 15.6], [-6.38, 5.2, 15.68], [-6.5, 1.65, 17.08], [-9.03, 6.11, 17.1], [-10.27, 3.69, 17.15], [-7.73, 3.98, 17.57], [-9.13, 1.17, 17.89], [-6.49, 6.75, 17.89], [-1.28, 1.92, 6.84], [-3.82, 5.53, 6.83], [-1.27, 4.53, 6.73], [-3.84, 2.92, 6.73], [-1.27, 6.5, 8.32], [-3.83, 0.94, 8.31], [-5.1, 3.72, 8.88], [-2.55, 3.72, 8.88], [-3.83, 5.99, 9.26], [-1.28, 1.45, 9.27], [-1.28, 5.18, 10.64], [-3.83, 2.25, 10.64], [-5.1, 0.0, 11.03], [-2.55, 0.0, 11.03], [-3.83, 4.65, 11.55], [-1.28, 2.79, 11.55], [-1.3, 5.56, 13.13], [-3.8, 1.86, 13.17], [-1.27, 0.78, 13.16], [-3.86, 6.64, 13.17], [-1.25, 2.71, 14.79], [-3.86, 4.6, 14.72], [-5.1, 7.44, 15.39], [-2.55, 7.41, 15.3], [-3.83, 2.24, 15.68], [-1.41, 5.11, 15.61], [-1.17, 1.33, 17.11], [-3.68, 5.79, 17.05], [-5.1, 3.73, 17.45], [-2.48, 3.45, 17.59], [-3.7, 0.69, 17.87], [-1.08, 6.26, 17.9], [-11.49, 1.92, 6.84], [-14.03, 5.53, 6.83], [-11.47, 4.53, 6.73], [-14.05, 2.92, 6.73], [-11.48, 6.5, 8.32], [-14.04, 0.94, 8.31], [-0.0, 3.72, 8.88], [-12.76, 3.72, 8.88], [-14.03, 5.99, 9.26], [-11.48, 1.45, 9.27], [-11.48, 5.18, 10.64], [-14.03, 2.25, 10.64], [-0.0, 0.0, 11.03], [-12.76, 0.0, 11.03], [-14.03, 4.65, 11.55], [-11.48, 2.79, 11.55], [-11.49, 5.59, 13.15], [-14.03, 1.85, 13.15], [-11.45, 0.82, 13.13], [-14.07, 6.62, 13.13], [-11.44, 2.84, 14.68], [-14.08, 4.6, 14.68], [-15.3, 7.36, 15.28], [-12.76, 7.44, 15.18], [-13.93, 2.22, 15.66], [-11.6, 5.22, 15.66], [-11.65, 1.46, 16.97], [-13.86, 5.98, 16.97], [-15.25, 3.76, 17.15], [-12.76, 3.72, 17.78], [-14.06, 0.92, 17.98], [-11.46, 6.52, 17.98], [-10.49, 4.45, 29.11], [-8.19, 5.2, 27.7], [-7.42, 2.97, 26.07], [-8.19, 5.2, 24.45], [-7.49, 2.83, 22.9], [-8.18, 4.91, 21.29], [-7.25, 2.42, 19.63], [-13.55, 5.94, 29.11], [-11.25, 6.69, 27.7], [-10.48, 4.46, 26.07], [-11.25, 6.69, 24.45], [-10.51, 4.4, 22.82], [-11.27, 6.6, 21.18], [-10.41, 4.23, 19.66], [-12.02, 1.48, 29.11], [-9.72, 2.23, 27.7], [-8.95, 7.44, 26.07], [-9.72, 2.23, 24.45], [-8.97, 7.35, 22.85], [-9.65, 1.99, 21.18], [-8.84, 6.83, 19.69], [-2.83, 4.45, 29.11], [-0.53, 5.2, 27.7], [-15.08, 2.97, 26.07], [-0.53, 5.2, 24.45], [-15.06, 3.02, 22.82], [-0.61, 5.43, 21.17], [-15.13, 3.19, 19.65], [-1.3, 7.43, 29.11], [-14.31, 0.74, 27.7], [-13.55, 5.95, 26.07], [-14.31, 0.74, 24.45], [-13.56, 5.97, 22.81], [-14.29, 0.82, 21.18], [-13.7, 5.94, 19.58], [-15.08, 2.96, 29.11], [-12.78, 3.71, 27.7], [-12.01, 1.49, 26.07], [-12.78, 3.72, 24.45], [-12.01, 1.46, 22.81], [-12.78, 3.71, 21.16], [-11.84, 1.48, 19.59], [-5.9, 5.94, 29.11], [-3.6, 6.69, 27.7], [-2.83, 4.46, 26.07], [-3.6, 6.69, 24.45], [-2.77, 4.6, 22.89], [-3.66, 6.92, 21.21], [-3.03, 5.02, 19.62], [-4.36, 1.48, 29.11], [-2.07, 2.23, 27.7], [-1.3, 7.44, 26.07], [-2.06, 2.23, 24.45], [-1.29, 0.08, 22.85], [-2.08, 2.52, 21.28], [-1.41, 0.6, 19.69], [-8.96, 7.43, 29.11], [-6.66, 0.74, 27.7], [-5.89, 5.95, 26.07], [-6.66, 0.74, 24.45], [-5.93, 5.96, 22.91], [-6.6, 0.51, 21.21], [-5.88, 5.32, 19.75], [-7.43, 2.96, 29.11], [-5.13, 3.71, 27.7], [-4.36, 1.49, 26.07], [-5.13, 3.72, 24.45], [-4.33, 1.47, 22.9], [-5.13, 3.7, 21.5], [-4.4, 2.1, 19.73]], "relaxed_positions_A": [[-6.39, 1.92, 6.84], [-8.93, 5.53, 6.83], [-6.37, 4.53, 6.73], [-8.94, 2.92, 6.73], [-6.38, 6.5, 8.32], [-8.93, 0.94, 8.31], [-10.21, 3.72, 8.88], [-7.65, 3.72, 8.88], [-8.93, 5.99, 9.26], [-6.38, 1.45, 9.27], [-6.38, 5.18, 10.64], [-8.93, 2.25, 10.64], [-10.21, 0.0, 11.03], [-7.65, 0.0, 11.03], [-8.93, 4.65, 11.55], [-6.38, 2.79, 11.55], [-6.41, 5.58, 13.18], [-8.9, 1.89, 13.15], [-6.33, 0.81, 13.19], [-8.95, 6.66, 13.17], [-6.33, 2.84, 14.75], [-8.95, 4.74, 14.82], [-10.21, 0.09, 15.32], [-7.66, 0.05, 15.31], [-8.78, 2.34, 15.64], [-6.37, 5.2, 15.71], [-6.51, 1.64, 17.1], [-9.0, 6.11, 17.13], [-10.26, 3.66, 17.22], [-7.71, 3.99, 17.63], [-9.15, 1.17, 17.91], [-6.46, 6.76, 17.94], [-1.28, 1.92, 6.84], [-3.82, 5.53, 6.83], [-1.27, 4.53, 6.73], [-3.84, 2.92, 6.73], [-1.27, 6.5, 8.32], [-3.83, 0.94, 8.31], [-5.1, 3.72, 8.88], [-2.55, 3.72, 8.88], [-3.83, 5.99, 9.26], [-1.28, 1.45, 9.27], [-1.28, 5.18, 10.64], [-3.83, 2.25, 10.64], [-5.1, 0.0, 11.03], [-2.55, 0.0, 11.03], [-3.83, 4.65, 11.55], [-1.28, 2.79, 11.55], [-1.31, 5.55, 13.15], [-3.8, 1.86, 13.18], [-1.25, 0.78, 13.17], [-3.87, 6.63, 13.18], [-1.25, 2.7, 14.81], [-3.87, 4.59, 14.73], [-5.1, 7.44, 15.42], [-2.54, 7.4, 15.29], [-3.83, 2.24, 15.71], [-1.44, 5.11, 15.64], [-1.18, 1.33, 17.13], [-3.64, 5.79, 17.04], [-5.1, 3.74, 17.49], [-2.49, 3.44, 17.67], [-3.69, 0.67, 17.9], [-1.05, 6.26, 17.92], [-11.49, 1.92, 6.84], [-14.03, 5.53, 6.83], [-11.47, 4.53, 6.73], [-14.05, 2.92, 6.73], [-11.48, 6.5, 8.32], [-14.04, 0.94, 8.31], [-0.0, 3.72, 8.88], [-12.76, 3.72, 8.88], [-14.03, 5.99, 9.26], [-11.48, 1.45, 9.27], [-11.48, 5.18, 10.64], [-14.03, 2.25, 10.64], [-0.0, 0.0, 11.03], [-12.76, 0.0, 11.03], [-14.03, 4.65, 11.55], [-11.48, 2.79, 11.55], [-11.49, 5.58, 13.17], [-14.02, 1.86, 13.17], [-11.44, 0.83, 13.15], [-14.08, 6.61, 13.15], [-11.43, 2.82, 14.73], [-14.08, 4.61, 14.72], [-15.3, 7.35, 15.32], [-12.76, 7.44, 15.2], [-13.92, 2.22, 15.7], [-11.59, 5.21, 15.7], [-11.69, 1.47, 17.02], [-13.82, 5.97, 17.01], [-15.25, 3.79, 17.19], [-12.76, 3.72, 17.85], [-14.08, 0.91, 18.03], [-11.43, 6.52, 18.02], [-10.51, 4.45, 29.16], [-8.21, 5.2, 27.75], [-7.44, 2.97, 26.11], [-8.2, 5.2, 24.49], [-7.51, 2.84, 22.94], [-8.23, 4.92, 21.37], [-7.28, 2.41, 19.68], [-13.57, 5.94, 29.16], [-11.27, 6.69, 27.75], [-10.5, 4.46, 26.11], [-11.27, 6.69, 24.49], [-10.54, 4.41, 22.87], [-11.29, 6.62, 21.25], [-10.46, 4.23, 19.73], [-12.04, 1.48, 29.16], [-9.74, 2.22, 27.75], [-8.97, 7.44, 26.11], [-9.74, 2.23, 24.49], [-9.02, 7.37, 22.9], [-9.69, 2.0, 21.25], [-8.86, 6.81, 19.71], [-2.85, 4.45, 29.16], [-0.55, 5.2, 27.75], [-15.09, 2.97, 26.11], [-0.55, 5.2, 24.49], [-15.07, 3.01, 22.86], [-0.6, 5.42, 21.24], [-15.14, 3.2, 19.7], [-1.32, 7.43, 29.16], [-14.33, 0.74, 27.75], [-13.56, 5.95, 26.11], [-14.33, 0.74, 24.49], [-13.58, 5.96, 22.88], [-14.3, 0.8, 21.24], [-13.69, 5.97, 19.63], [-15.1, 2.96, 29.16], [-12.8, 3.71, 27.75], [-12.03, 1.48, 26.11], [-12.8, 3.72, 24.49], [-12.03, 1.46, 22.88], [-12.81, 3.71, 21.23], [-11.87, 1.44, 19.63], [-5.91, 5.94, 29.16], [-3.61, 6.69, 27.75], [-2.84, 4.46, 26.11], [-3.61, 6.69, 24.49], [-2.78, 4.58, 22.93], [-3.67, 6.9, 21.23], [-3.03, 5.04, 19.65], [-4.38, 1.48, 29.16], [-2.08, 2.22, 27.75], [-1.31, 7.44, 26.11], [-2.08, 2.23, 24.49], [-1.28, 0.06, 22.9], [-2.08, 2.52, 21.33], [-1.41, 0.61, 19.71], [-8.97, 7.43, 29.16], [-6.68, 0.74, 27.75], [-5.91, 5.95, 26.11], [-6.67, 0.74, 24.49], [-5.93, 5.97, 22.93], [-6.65, 0.52, 21.25], [-5.96, 5.27, 19.83], [-7.44, 2.96, 29.16], [-5.14, 3.71, 27.75], [-4.38, 1.48, 26.11], [-5.14, 3.72, 24.49], [-4.36, 1.45, 22.93], [-5.14, 3.7, 21.52], [-4.41, 2.1, 19.78]], "largest_force_eV_per_A": 0.064}, "run_times": ["structure search with the learned potential PET-MAD and D3 (166 atoms): 284 s on 16 vCPUs (AMD EPYC).", "r²SCAN+rVV10 relaxation of a slab in our DFT code, 7 runs (70 to 166 atoms): 66 to 906 s each on 16 vCPUs (AMD EPYC, Intel Xeon).", "r²SCAN+rVV10 single point of a slab in our DFT code, 7 runs (70 to 166 atoms): 42 to 448 s each on 16 vCPUs (AMD EPYC, Intel Xeon)."]}